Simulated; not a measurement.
{"series": "Capture at the levels of Si_Ga–v_Zn in crystalline InGaZnO₄, with Ga and Zn ordered in rows", "what_changes": "the charge", "about": "These values are gathered from the members' own records, and the series may have further members that aren't given here. A pair of members is compared in the methods that have both. The methods disagree on it if two put it in opposite orders, each by more than any stated margin, and it's otherwise too close to tell if one is within that margin. Signs are counted likewise. A percentage is null where the mean size is within the margin. Agreement between methods doesn't show that they're right.", "quantities": [{"quantity": "the level above the valence band, in eV", "methods_and_checks": ["DFT, in supercells of 120 to 224 sites, with the screened hybrid HSE06, r²SCAN with 1/ε∞ of exact exchange (DD-r²SCAN), the middle-range hybrid HISS and plain r²SCAN. Each has its own band edges and its own curves, along the line between the two charges' minima. A small v is a vacancy. HSE06's levels passed their lab check, missing 55 measured ones, mostly in Si, Ge and GaN, by 0.13 eV on average (10% of the gap), while HISS's and r²SCAN's failed it. HSE06's differences within a host missed by 0.14 eV, nearly their own mean size, its only three in oxides were about 0.4 eV too shallow, and no gate oxide or silicon nitride was checked."], "members": [{"member": "(+2/+1)", "note": "+1 is never the stable charge.", "HSE06": 1.02, "DD-r²SCAN": 1.59, "HISS": 1.55, "r²SCAN": 0.07}, {"member": "(0/-1)", "note": "0 is never the stable charge. Its own record has further notes.", "HSE06": 0.92, "DD-r²SCAN": 1.6, "HISS": 1.49, "r²SCAN": 0.16}], "agreement": {"margin": 0.03, "all methods": {"on_each_member's_sign": {"disagree": 0}, "on_each_pair's_order": {"agree": 0}}, "DD-r²SCAN against HSE06": {"on_each_member's_sign": {"disagree": 0}, "on_each_pair's_order": {"agree": 0, "disagree": 0}, "mean_difference": 0.625, "mean_absolute_difference_as_percent_of_the_mean_size": 64.4, "mean_absolute_difference_in_changes_between_members_as_percent_of_their_mean_size": 110.0}, "HISS against HSE06": {"on_each_member's_sign": {"disagree": 0}, "on_each_pair's_order": {"disagree": 0}, "mean_difference": 0.55, "mean_absolute_difference_as_percent_of_the_mean_size": 56.7, "mean_absolute_difference_in_changes_between_members_as_percent_of_their_mean_size": 40.0}, "r²SCAN against HSE06": {"on_each_member's_sign": {"disagree": 0}, "on_each_pair's_order": {"agree": 0}, "mean_difference": -0.855, "mean_absolute_difference_as_percent_of_the_mean_size": 88.1, "mean_absolute_difference_in_changes_between_members_as_percent_of_their_mean_size": 190.0}}}, {"quantity": "the mean of the two charges' relaxation energies, in eV", "methods_and_checks": ["DFT, in supercells of 120 to 224 sites, with the screened hybrid HSE06, r²SCAN with 1/ε∞ of exact exchange (DD-r²SCAN), the middle-range hybrid HISS and plain r²SCAN. Each has its own band edges and its own curves, along the line between the two charges' minima. A small v is a vacancy. These missed their lab check: 20 in HSE06, mostly in GaN, were too large by 0.17 eV on average (53% of their mean), as an offset and not a factor, though changes within a host were good to 28%."], "members": [{"member": "(+2/+1)", "note": "+1 is never the stable charge. r²SCAN's rests on an extended curve.", "HSE06": 1.41, "DD-r²SCAN": 1.53, "HISS": 1.63, "r²SCAN": 1.09}, {"member": "(0/-1)", "note": "0 is never the stable charge. Its own record has further notes. r²SCAN's rests on an extended curve.", "HSE06": 1.16, "DD-r²SCAN": 1.38, "HISS": 1.51, "r²SCAN": 0.37}], "agreement": {"margin": 0.03, "all methods": {"on_each_member's_sign": {"disagree": 0}, "on_each_pair's_order": {"disagree": 0}}, "DD-r²SCAN against HSE06": {"on_each_member's_sign": {"disagree": 0}, "on_each_pair's_order": {"disagree": 0}, "mean_absolute_difference_as_percent_of_the_mean_size": 13.2, "mean_absolute_difference_in_changes_between_members_as_percent_of_their_mean_size": 40.0}, "HISS against HSE06": {"on_each_member's_sign": {"disagree": 0}, "on_each_pair's_order": {"disagree": 0}, "mean_difference": 0.285, "mean_absolute_difference_as_percent_of_the_mean_size": 22.2, "mean_absolute_difference_in_changes_between_members_as_percent_of_their_mean_size": 52.0}, "r²SCAN against HSE06": {"on_each_member's_sign": {"disagree": 0}, "on_each_pair's_order": {"disagree": 0}, "mean_difference": -0.555, "mean_absolute_difference_as_percent_of_the_mean_size": 43.2, "mean_absolute_difference_in_changes_between_members_as_percent_of_their_mean_size": 188.0}}}, {"quantity": "the classical barrier to capturing an electron, in eV, where the level is in the gap and the curves give one under 2.5", "methods_and_checks": ["DFT, in supercells of 120 to 224 sites, with the screened hybrid HSE06, r²SCAN with 1/ε∞ of exact exchange (DD-r²SCAN), the middle-range hybrid HISS and plain r²SCAN. Each has its own band edges and its own curves, along the line between the two charges' minima. A small v is a vacancy. These missed their lab check: half of 16 in HSE06 were 0.12 to 2.3 eV where the measured activation energy is under 0.09, so a high one doesn't show that the real capture is slow."], "members": [{"member": "(+2/+1)", "note": "+1 is never the stable charge. r²SCAN's rests on an extended curve.", "HSE06": 0.03, "HISS": 0.09, "r²SCAN": 0.04}, {"member": "(0/-1)", "note": "0 is never the stable charge. Its own record has further notes.", "HSE06": 0.09}]}, {"quantity": "the classical barrier to capturing a hole, in eV, where the level is in the gap and the curves give one under 2.5", "methods_and_checks": ["DFT, in supercells of 120 to 224 sites, with the screened hybrid HSE06, r²SCAN with 1/ε∞ of exact exchange (DD-r²SCAN), the middle-range hybrid HISS and plain r²SCAN. Each has its own band edges and its own curves, along the line between the two charges' minima. A small v is a vacancy. These missed their lab check: half of 16 in HSE06 were 0.12 to 2.3 eV where the measured activation energy is under 0.09, so a high one doesn't show that the real capture is slow."], "members": [{"member": "(+2/+1)", "note": "+1 is never the stable charge. DD-r²SCAN's and r²SCAN's rest on an extended curve.", "HSE06": 0.02, "DD-r²SCAN": 0.01, "HISS": 0.0}, {"member": "(0/-1)", "note": "0 is never the stable charge. Its own record has further notes. HSE06's, DD-r²SCAN's, HISS's and r²SCAN's rest on an extended curve.", "HSE06": 0.0, "DD-r²SCAN": 0.02, "HISS": 0.0, "r²SCAN": 0.03}]}]}